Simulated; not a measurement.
{"film": "amorphous Ga–Zn oxide (Ga:Zn = 2:1)", "defect": "an oxygen vacancy", "series": "Oxygen vacancies in amorphous Ga–Zn oxide (Ga:Zn = 2:1), from site to site", "method": "Plane-wave PAW DFT in our DFT code, at the one k-point (¼, ¼, ¼) and at the film's own fixed lattice. r²SCAN found the structures, with the middle of a smooth cutoff at 330 eV in the searches and then at 540 eV. HSE06, DD-PBE0 and HISS are single points at those structures, at 510 eV. DD-PBE0 has 1/ε∞ = 0.313 of exact exchange, by the film's calculated ε∞, and HISS is a double range-separated hybrid. An even number of electrons was relaxed without spin, and then tested for a lower magnetic state in r²SCAN, but in the hybrids only at saddles with a narrow gap. \"HSE06, relaxed\" is no single point, but has each structure converged again in HSE06. At each charge DFT relaxed starting structures about the site, and for a full shell that stayed there a learned potential proposed more. The lowest form at the site was taken, which needn't be the lowest in the cell. Where hops were searched, it then settled, step by step, into any lower minimum that it reaches with its electrons kept, either over less than 0.2 eV or, if that minimum is no hop away, by a way no higher than its lowest hop. Values are for the settled form unless they say otherwise. A vacancy lies at that O site of the perfect film which is left over when all O are matched to those by the least movement, so it can move while trapped electrons stay on some of the same metals. An ionised one often settles at another site, and its main level then includes that move. Annealing, which wasn't done, would let an ionised one find lower sites and the glass close up further about it, and so raise its levels. A formation energy has the Fermi level at the conduction edge, counts O from ½O₂ and H from ½H₂ at rest, and has Kumagai and Oba's correction for a charge's images. A level (q/q′) is the Fermi level at which those charges tie. Levels are counted from the same method's conduction edge in the perfect cell, with its atoms at rest, so a negative one is in the gap and a positive one in the band. That edge is at Γ, from a 2×2×2 mesh. Electrons that spread over more than a quarter of the atoms are the band's, and give no value. Atoms' shares and charges, lengths and harmonic wavenumbers are r²SCAN's. A free energy adds the ideal gas and three modes for each atom that comes or goes, and no other change in the film's vibrations or edges. To see whether the glass itself had relaxed, each full shell's form was undone, with any missing O put back in the best of up to 25 holes. A form one hop away wasn't, and may include such a gain. It's the end of one of the lowest few hops, and others may end lower. In, Ga and Zn count as bonded to O within 2.65, 2.35 and 2.5 Å, and to H within 2.45, 2.2 and 2.25. A bond to O is broken or made if it passes that by 0.15 Å on both sides. Coordinates are in Å from the O, the vacant site, the H or the middle of two H.", "film's_making": "The film is modelled by 8 cubic, periodic and stoichiometric cells of 168 atoms, with no surface and no hydrogen of their own. A learned potential cooled each from a melt, at 10 K/ps from 1,900 to 700 K, at no pressure. r²SCAN relaxed the cells to zero pressure, though a cube keeps a shear stress of about 1 GPa, and aged them: it put a vacancy (neutral, and +2) or a proton at each O, or a hydride beside each metal atom, relaxed, undid that and relaxed again, and kept any form that was over 0.04 eV lower with no O–O or metal–metal bond. A wider search can still find lower ones. A sputtered or ALD film isn't made so, and its structure may differ.", "known_errors": "At 34 sites r²SCAN's search was repeated with twice the effort and another seed. Of their 60 forms, 49 kept their energy within 0.05 eV. Seven came out lower, by up to 0.4 eV (about 30% of r²SCAN's gap), and four higher, by up to 0.75. Forms in five compositions were relaxed again in cells eight times as large, in r²SCAN at the lower cutoff and with no new search. Some bare vacancies then gave their electrons to the band, and fell by 0.4 to 1.5 eV (30% of r²SCAN's gap or more), so the small cell can hold forms that a film wouldn't. They were all three neutral ones whose filled level lay within 0.3 eV of the conduction edge, three of 13 from there to 0.7, and seven of nine at +1 within 0.6, but none of 13 deeper forms. With electrons kept at the defect, 39 levels moved by 0.05 eV (root mean square; 4% of that gap), and 81 formation energies by 0.06, but 20 others, in which more than five atoms move over 0.5 Å, by 0.18 (15%). At the same structures, 16 r²SCAN levels differed in VASP by 0.04 eV, and 40 formation energies by 0.07 (root mean squares; 3 and 5% of the gap). From each method's conduction edge, 29 levels lay on average 0.57 eV higher in r²SCAN than in the RPA with G₀W₀'s edge, and 0.40 higher in HSE06 (19 and 14% of G₀W₀'s gap). DD-PBE0's and HISS's differed from the RPA's by 2 and 5% of it (root mean squares), though their gaps are 17% wider. Where the ionised vacancy barely stays at its site, how far it settles depends on the search. ", "lab_check": "We found no measured thermodynamic level or formation energy of this defect in an amorphous film, so those and their trends with composition are unchecked. In crystalline ZnO, each method makes the vacancy deep, with no stable +1 charge, as is observed. Its filled level's depth there was 32% (1.0 eV) less than its absorption peak's energy in HSE06, which misses our bar of 0.8 eV, and 9 to 11% less in DD-PBE0 and HISS. With no bar set, 53 neutral vacancies' filled levels in amorphous InGaZnO₄ were compared with the mean optical depths of states in two sorts of transistor, which were put down to vacancies only by comparison with DFT. On average HSE06's were 17 and 31% too shallow, DD-PBE0's 36 and 13% too deep, and HISS's within 15%. HSE06's gap of amorphous InGaZnO₄ is 21% under measured ones, and DD-PBE0's and HISS's are 8 to 9% over.", "cell": {"atoms": "Ga48 Zn24 O96", "side_Å": 12.69, "film's_density_g/cm³": 5.08}, "site": "cell 3, site 167 (Ga3), an O that was chosen at random, apart from its cell's others", "that_O_in_the_perfect_film": {"its_metals_(and_how_many_O_each_has)": "Ga at 1.84 Å (4 O), Ga at 1.86 Å (4 O), Ga at 1.89 Å (5 O)", "Bader_charge_e": -1.33, "electron's_potential_energy_over_the_mean_at_O_eV": -0.31, "atoms_within_3.5_Å_xyz": "O 0.00 0.00 0.00; Ga -1.20 1.29 -0.54; Ga 0.35 -0.33 1.80; Ga 0.88 -0.97 -1.36; O 0.90 -2.66 -0.51; O 0.31 1.39 2.48; O -0.18 2.54 -1.45; O 2.81 -0.63 -0.83; O -2.02 0.73 -2.11; O 1.06 0.23 -2.84; O 1.99 -1.09 2.07; O -0.84 -1.44 2.62; O -0.51 -1.82 -2.50; O -2.23 2.11 0.72; Zn -0.37 1.52 -3.11"}, "cell's_gap_eV": {"r²SCAN": 1.63, "HSE06": 2.83, "DD-PBE0": 4.18, "HISS": 3.8, "HSE06, relaxed": 2.89}, "calculated_static_permittivity_in_the_correction": 10.4, "charges": [{"charge": "+2", "starting_structures": "29, of which 6 went to another place or bonding", "film's_change": {"furthest_move": "O by 1.77 Å", "move_over_0.5_Å": "8 O, 2 Zn and 2 Ga", "bonds_broken": "1 Ga–O and 4 Zn–O", "bonds_made": "3 Ga–O and 5 Zn–O"}, "atoms_within_3.5_Å_xyz": "O 0.28 0.98 1.09; Ga -1.03 1.34 -0.25; Ga 0.53 -0.78 1.66; O 0.89 -1.99 0.19; O -1.73 0.25 -1.55; Ga 1.30 -1.39 -1.55; O -0.24 2.45 -1.49; O 0.81 -0.11 -2.79; O 2.97 -0.62 -0.93; O -0.82 -1.46 2.76; O -2.33 2.10 0.78; Ga 1.09 2.73 1.42; Zn -0.68 1.16 -3.06; O 1.99 -1.19 2.59", "formation_energy_eV": {"r²SCAN": 5.4, "HSE06": 5.73, "DD-PBE0": 6.93, "HISS": 6.88, "HSE06, relaxed": 5.77}, "of_which_the_images'_correction_in_r²SCAN_eV": 0.52, "a_lower_form_one_hop_away": {"hop": "the vacancy moves", "barrier_in_r²SCAN_eV": 0.77, "formation_energy_eV": {"r²SCAN": 3.42, "HSE06": 3.67, "DD-PBE0": 4.77, "HISS": 4.54, "HSE06, relaxed": 3.72}}}, {"charge": "+1", "starting_structures": "5, of which 1 gave electrons to the conduction band", "trapped_electrons": {"of_the_highest_filled_level": "Ga with 4 O has 20% (and gains 0.34 e), Ga with 4 O has 11% (and gains 0.19 e)", "closest_of_those_metals": "Ga–Ga at 3.03 Å, against 3.18 in the perfect film"}, "film's_change": {"furthest_move": "O by 1.31 Å", "move_over_0.5_Å": "4 O, 1 Zn and 1 Ga", "bonds_broken": "4 Zn–O", "bonds_made": "3 Ga–O and 3 Zn–O"}, "trapped_electrons'_Kohn–Sham_level_eV": {"r²SCAN": -0.53, "HSE06": -1.01, "DD-PBE0": -2.1, "HISS": -1.47, "HSE06, relaxed": -1.2}, "formation_energy_eV": {"r²SCAN": 5.6, "HSE06": 5.84, "DD-PBE0": 6.57, "HISS": 6.84, "HSE06, relaxed": 5.85}, "of_which_the_images'_correction_in_r²SCAN_eV": 0.15}, {"charge": "0", "starting_structures": "28", "trapped_electrons": {"in_a_bond_whose_level_is_mixed_with_r²SCAN's_highest_valence_state,_or_lies_under_it": "Ga with 3 O (and gains 0.49 e), Ga with 3 O (and gains 0.68 e)", "closest_of_those_metals": "Ga–Ga at 2.63 Å, against 3.24 in the perfect film"}, "film's_change": {"furthest_move": "O by 0.45 Å", "bonds_broken": "1 Zn–O", "bonds_made": "1 Zn–O"}, "atoms_within_3.5_Å_xyz": "Ga -0.93 1.04 -0.36; Ga 0.33 -0.29 1.52; Ga 0.92 -0.98 -1.42; O 0.85 -2.56 -0.42; O -1.87 0.56 -1.94; O -0.04 2.41 -1.33; O 0.28 1.40 2.42; O 2.04 -0.93 1.89; O -0.77 -1.43 2.44; O 2.81 -0.59 -0.87; O 1.05 0.24 -2.86; O -2.16 2.09 0.59; O -0.37 -1.92 -2.56; Zn -0.44 1.52 -3.03", "trapped_electrons'_Kohn–Sham_level_eV": {"HSE06": -2.59, "DD-PBE0": -3.8, "HISS": -3.29, "HSE06, relaxed": -2.58}, "formation_energy_eV": {"r²SCAN": 4.63, "HSE06": 4.5, "DD-PBE0": 4.67, "HISS": 5.03, "HSE06, relaxed": 4.49}}], "level_(+2/0)_from_the_conduction_edge_eV": {"r²SCAN": -0.39, "HSE06": -0.61, "DD-PBE0": -1.13, "HISS": -0.92, "HSE06, relaxed": -0.64}, "that_level_with_the_lower_forms_one_hop_away_eV": {"r²SCAN": 0.6, "HSE06": 0.42, "DD-PBE0": -0.05, "HISS": 0.24, "HSE06, relaxed": 0.39}, "stable_charge_at_the_conduction_edge,_before_any_hop": {"r²SCAN": "0", "HSE06": "0", "DD-PBE0": "0", "HISS": "0", "HSE06, relaxed": "0"}, "those_methods_agree_on_it": true, "levels_with_every_charge_at_the_chosen_site_eV": {"(+2/+1)": {"r²SCAN": 0.2, "HSE06": 0.11, "DD-PBE0": -0.37, "HISS": -0.04, "HSE06, relaxed": 0.08}, "(+1/0)": {"r²SCAN": -0.97, "HSE06": -1.33, "DD-PBE0": -1.9, "HISS": -1.81, "HSE06, relaxed": -1.36}}, "correlation_energy_U_there,_the_second_electron's_level_less_the_first's_eV": {"r²SCAN": -1.17, "HSE06": -1.44, "DD-PBE0": -1.53, "HISS": -1.76, "HSE06, relaxed": -1.44}, "repeats": [{"method": "r²SCAN in VASP 6.6.1, with its usual PAW potentials (In_d, Ga_d, Zn, O and H), at 600 eV and at the same k-point and structures. Where a filled level lies within 0.5 eV of the conduction edge, the lower of a singlet and a triplet is taken. A charged cell's PBEsol start warns of BRMIX, as it begins from neutral atoms. The gases, the alignment, the gap and the edge are VASP's own, the last two from a run at Γ alone.", "cell's_gap_eV": 1.57, "formation_energy_by_charge_eV": {"+2": 5.5, "0": 4.58}, "level_(+2/0)_from_the_conduction_edge_eV": -0.46}], "notes": ["At charge +2, the film doesn't go back once the defect is undone, but in r²SCAN stays 0.42 eV over where it began.", "At charge +1, in r²SCAN, the highest filled level lies over the conduction edge or within 0.6 eV of it, so in a larger cell the band may take its electrons.", "At charge +1, the program warns of unconfirmed_state in HSE06, DD-PBE0, HISS and relaxed HSE06.", "In r²SCAN, HSE06, HISS and relaxed HSE06, the other charge is the stable one after that hop."], "note_on_the_runs": "A run of rough relaxations has up to four, with the time of all and the steps of the longest.", "run_times": ["rough r²SCAN relaxations of a search, in our DFT code, 37 runs (167 to 168 atoms): 66 to 2,331 s each on 4 vCPUs (AMD EPYC, Intel Xeon).", "relaxations with a learned potential, and not DFT, 2 runs (167 atoms): 5 s each on one shared H100.", "r²SCAN relaxation and single point, in our DFT code, 5 runs (167 to 168 atoms): 153 to 1,634 s each on 8 vCPUs (AMD EPYC, Intel Xeon).", "single points in HSE06, DD-PBE0, HISS, with the search for lower states, in our DFT code, 4 runs (167 to 168 atoms): 39 to 182 s each on one H100.", "HSE06 relaxation and single point, in our DFT code, 4 runs (167 to 168 atoms): 20 to 68 s each on one H100.", "the molecule O₂ in each method, in our DFT code (2 atoms): 43 s on one H200.", "r²SCAN force constants by finite differences, in our DFT code (168 atoms): 186 s on 8 vCPUs (AMD EPYC).", "single points in r²SCAN, HSE06, DD-PBE0, HISS, with the search for lower states, in our DFT code (168 atoms): 125 s on one H100.", "single points in HSE06, with the search for lower states, in our DFT code (168 atoms): 35 s on one H100."]}